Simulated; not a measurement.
{"formula": "Sr3MgTa2O9", "space_group": "P-3m1", "property": "surface energy and band edges", "of": {"face": "(0 0 0 1)", "termination": "half a plane of Mg, with SrO3 at 1.18 Å beneath it as cut"}, "method": {"name": "r²SCAN on a slab, with HSE06 for the band edges that are marked so", "program": "dft", "known_error": "In our tests on ten faces, ionisation energies were on average 0.4 eV off in HSE06 and 0.8 in r²SCAN, and up to 1.1 and 1.7 too low (MgO), and seven faces' affinities 0.3 and 0.4 eV off on average, and up to 0.9 and 1.2; the surface energy is untested."}, "notes": ["The band edges are the crystal's own, and leave out the face's states in the gap.", "The cut leaves half of one plane on each side, and a face that ends in a whole plane can have very different values.", "The cut breaks 21.7 Sr–O (2.83 Å) and 10.8 Mg–O (2.04 Å) bonds per nm², for the two new faces together.", "The slab is bare and stoichiometric. A learned potential (PET-OMat) chose its cut and starting positions, from which r²SCAN relaxed it, with its middle held. A reconstruction may have been missed.", "The values leave out spin–orbit coupling.", "The remaining notes are on the crystal's structure and ground state.", "A real form can lie above another if it is made at high pressure or temperature. DFT can also misrank two forms, as r²SCAN puts rutile above anatase, and hcp Co above bcc.", "In a wide-gap oxide of Ti, V, Nb, Ta, Mo or W, the gap in r²SCAN is typically 0 to 15% below the measured edge of absorption, by our tests."], "caution": "Some of these results are doubtful; see the notes after them.", "structure": {"cell": {"a": 5.656, "c": 6.954}, "sites": [["Sr", "1a", 0, 0, 0], ["Sr", "2d", "1/3", "2/3", 0.3376], ["Mg", "1b", 0, 0, 0.5], ["Ta", "2d", "1/3", "2/3", 0.8209], ["O", "3e", 0.5, 0, 0], ["O", "6i", 0.1692, 0.8308, 0.672]], "relaxed_in": "r²SCAN", "starting_structure": "a calculated one from the Materials Project", "slab": {"atoms": 90, "thickness_A": 20.9, "surface_cell": {"a": 5.66, "b": 9.8, "gamma": 90.0}}}, "values": {"surface_energy_J_per_m2": 1.45, "ionisation_energy_eV": 4.29, "electron_affinity_eV": 0.42, "ionisation_energy_hse06_eV": 4.99, "electron_affinity_hse06_eV": 0.12, "gap_at_face_eV": 3.12, "empty_surface_states_below_conduction_bottom_eV": 0.75, "tensile_surface_stress_averaged_over_directions_N_per_m": -1.1, "outer_atoms_move_out_from_slab_middle_A": {"Mg": -0.46}}, "ground_state": {"method": "r²SCAN", "program": "dft", "energy_above_hull_meV_per_atom": 10, "magnetic_order": "none"}, "notes_on_the_results": {"notes": ["Relaxed in a learned potential, the crystal itself gains a little by distorting, which may have lowered this surface energy by up to 0.10 J/m².", "The lowest of the face's empty states lies only 1.17 eV under the vacuum level, and so may reach well outside the face.", "The surface stress isn't converged with thickness: a thinner slab gives -1.3 N/m.", "The remaining notes are on the crystal's structure and ground state.", "The crystal lies 10 meV per atom above another structure of this formula, one from our own calculations in space group P-3c1."]}, "run_times": {"this_property": ["The learned potential PET-OMat, first guess at the structure, which DFT may not use (15 atoms): 15 s on 4 vCPUs (AMD EPYC).", "The learned potential PET-OMat, screening and relaxations of candidate slabs, 3 runs (at most 128 atoms): from 2.4 min (1 face) to 7.3 min (13 faces) on 16 vCPUs (Intel Xeon), summing to 13 min.", "r²SCAN relaxation in a fixed cell, 6 runs (6 k-points, cell with vacuum): from 41 s (60 atoms, 10 steps) to 4.6 min (150 atoms, 10 steps) on 16 vCPUs (AMD EPYC), summing to 11 min.", "r²SCAN single point, 10 runs: from 10 s (30 atoms, 48 k-points) to 2.2 min (150 atoms, 6 k-points, cell with vacuum) on 16 vCPUs (AMD EPYC), summing to 8.6 min.", "r²SCAN single point, 3 runs: from 12 s (15 atoms, 72 k-points) to 41 s (60 atoms, 3 k-points, cell with vacuum) on 4 vCPUs (AMD EPYC), summing to 69 s.", "r²SCAN single point with band energies, 3 runs (cell with vacuum): from 80 s (90 atoms, 12 k-points, bands at 18 k-points) to 6.6 min (150 atoms, 6 k-points, bands at 17 k-points) on 16 vCPUs (AMD EPYC), summing to 10 min.", "r²SCAN single point with band energies (15 atoms, 36 k-points, bands at 1 k-point): 7 s on 4 vCPUs (AMD EPYC).", "HSE06 single point with band energies (15 atoms, 36 k-points, bands at 2 k-points): 18 s on 16 vCPUs (AMD EPYC).", "HSE06 single point, 2 runs (60 atoms, cell with vacuum): 15 min (6 k-points) and 16 min (3 k-points) on 16 vCPUs (AMD EPYC).", "HSE06 single point (90 atoms, 4 k-points, cell with vacuum): 31 min on 32 vCPUs (AMD EPYC).", "Together these used 37 vCPU-hours.", "These runs were for 3 cuts of its faces together."]}}